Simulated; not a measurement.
{"formula": "MoB2", "space_group": "R-3m", "property": "vacancy", "of": {"defect": "Mo vacancy", "charge": 0}, "method": {"name": "r²SCAN supercell, relaxed in a fixed cell", "program": "dft", "known_error": "In 25 pure metals the vacancy's energy was 0.3 eV from the measured one on average and up to 1.1 eV off; no alloy or metallic compound was checked, and of magnetic compounds only two oxides, whose O vacancies were 0.3 and 0.9 eV too high."}, "notes": ["It is in a supercell of 96 atoms that repeats every 9.8 Å.", "In the compound the chemical potential of Mo is at most its element's, and wherever it is lower, the vacancy costs less by as much."], "values": {"formation_energy_with_its_atom_put_in_its_element_eV": 2.98, "the_same_with_no_atom_moved_eV": 3.23, "element_as": "bcc Mo (space group Im-3m)", "change_of_net_moment_muB": 0.0}, "structure": {"cell": {"a": 3.014, "c": 20.861}, "sites": [["Mo", "6c", 0, 0, 0.0755], ["B", "6c", 0, 0, 0.1816], ["B", "6c", 0, 0, 0.3322]], "relaxed_in": "r²SCAN", "starting_structure": "a calculated one from the Materials Project"}, "ground_state": {"method": "r²SCAN", "program": "dft", "energy_above_hull_meV_per_atom": 0, "magnetic_order": "none"}, "notes_on_the_results": {"notes": ["Relaxing moves the nearest atoms: 10 B by 0.04 Å inwards on average.", "A learned potential (PET-OMat) gave DFT its first guess, and found no other low minimum by pushing the atoms around this vacancy."]}, "run_times": {"this_property": ["The learned potential PET-OMat, relaxations of a supercell with a vacancy (95 atoms, 1 defect position): 32 s on 16 vCPUs (Intel Xeon).", "r²SCAN relaxation in a fixed cell, 2 runs (3×3×3 k-mesh, 4 steps): 93 s (96 atoms) and 4.0 min (95 atoms) on 16 vCPUs (AMD EPYC).", "r²SCAN single point, 5 runs: from 19 s (6 atoms, 2,800 k-points) to 6.0 min (95 atoms, 3×3×3 k-mesh, spin-polarised) on 16 vCPUs, summing to 15 min.", "r²SCAN single point (6 atoms, 432 k-points): 3 s on 4 vCPUs (Intel Xeon).", "Together these used 5.6 vCPU-hours.", "Its runs, timed or not, include those on the perfect crystal, but not any shared ones behind its element's energy."]}}